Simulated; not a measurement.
{"formula": "ScMg2Rh4In", "space_group": "P4/mmm", "property": "relaxed structure and formation energy", "method": {"name": "r²SCAN", "program": "dft", "known_error": "On alloys and other crystals with few anions or none in our tests, it missed measured formation enthalpies by 0.05 eV per atom and volumes by 1.5% on average. Its competing phases and elements may have used any of our builds. Put on one zero, their energies agreed within 0.13 meV per atom in nine of ten, but about one magnetic run in fifty ended in another state."}, "notes": ["A learned potential took the relaxation's first steps, and DFT finished it. No distortion of lower symmetry was looked for, except any that an order of spins or orbitals brings, so the crystal may be unstable against one.", "The hull is built from a list of measured and predicted phases of these elements, in the same method. Most of those were relaxed by a learned potential and then loosely by DFT, which in a few left the potential's cell as it was.", "In our tests the cohesive energies of 22 transition metals missed by 0.4 eV per atom on average, and a compound carries its elements' errors in proportion.", "The states at the Fermi level are averaged over about 0.1 eV.", "A label such as Mg1 counts that element's sites, in the structure's order.", "The formation energy is relative to hcp Sc (ferromagnetic in r²SCAN, unlike the real metal; the moments lower that metal by about 40 meV per Sc atom), hcp Mg, fcc Rh and tetragonal In.", "Our list of phases has no other structure of this formula, so none was compared."], "structure": {"cell": {"a": 4.439, "c": 6.32}, "sites": [["Sc", "1a", 0, 0, 0], ["Mg", "1b", 0, 0, 0.5], ["Mg", "1c", 0.5, 0.5, 0], ["Rh", "4i", 0, 0.5, 0.2488], ["In", "1d", 0.5, 0.5, 0.5]], "relaxed_in": "r²SCAN", "before_relaxation": {"source": "a guess, made by putting other elements into another crystal's structure, and relaxing or resizing it with learned potentials", "space_group": "P4/mmm", "cell": {"a": 4.441, "c": 6.299}, "sites": [["Sc", "1a", 0, 0, 0], ["Mg", "1b", 0, 0, 0.5], ["Mg", "1c", 0.5, 0.5, 0], ["Rh", "4i", 0, 0.5, 0.2484], ["In", "1d", 0.5, 0.5, 0.5]]}}, "values": {"formation_energy_eV_per_atom": -0.727, "energy_above_hull_meV_per_atom": 0, "cohesive_energy_eV_per_atom": 4.68, "band_gap_eV": 0.0, "states_at_fermi_level_per_eV_per_atom": 0.36, "unenhanced_sommerfeld_coefficient_mJ_per_K2_per_mol_of_atoms": 0.85, "density_g_per_cm3": 8.27, "volume_Å3_per_atom": 15.56, "magnetic_order": "none", "dimensions_of_bonding": 3, "is_polar": false, "nearest_neighbours_Å": {"Mg–Rh": 2.72, "Sc–Rh": 2.72, "Rh–In": 2.73}, "neighbours": {"Sc": "8 Rh at 2.72 Å and 6 Mg (4 at 3.14 and 2 at 3.16 Å)", "Mg1": "8 Rh at 2.73 Å, 4 In at 3.14 Å and 2 Sc at 3.16 Å", "Mg2": "8 Rh at 2.72 Å, 4 Sc at 3.14 Å and 2 In at 3.16 Å", "Rh": "2 Sc at 2.72 Å, 4 Mg (2 at 2.72 and 2 at 2.73 Å), 2 In at 2.73 Å and 6 Rh (4 at 3.14, 1 at 3.15 and 1 at 3.17 Å)", "In": "8 Rh at 2.73 Å and 6 Mg (4 at 3.14 and 2 at 3.16 Å)"}, "lowest_mixture_of_other_formulas": [{"formula": "ScMg2Rh3", "space_group": "P-3m1", "share_of_atoms": 0.5, "formation_energy_eV_per_atom": -0.731, "structure_is_from": "Alexandria"}, {"formula": "MgRh2In", "space_group": "Fm-3m", "share_of_atoms": 0.333, "formation_energy_eV_per_atom": -0.602, "structure_is_from": "the Materials Project"}, {"formula": "ScRh2In", "space_group": "Fm-3m", "share_of_atoms": 0.167, "formation_energy_eV_per_atom": -0.926, "structure_is_from": "the Materials Project"}], "energy_above_that_mixture_meV_per_atom": -6}, "notes_on_the_results": {"notes": ["The relaxed crystal is itself among the listed phases, one built by analogy with a form of Mg₂Rh₄InSn.", "No lower state came from starting with parallel spins."]}, "run_times": {"relaxation_and_ground_state": ["The learned potential PET-MAD, first guess at the structure, which DFT may not use (8 atoms): 10 s on 4 vCPUs (Intel Xeon).", "r²SCAN single point, 5 runs (8 atoms): from 5 s (256 k-points, light settings) to 15 s (720 k-points) on 4 vCPUs (AMD EPYC), summing to 53 s.", "r²SCAN relaxation (8 atoms, 294 k-points, 4 steps): 12 s on 4 vCPUs (AMD EPYC).", "r²SCAN single point with band energies (8 atoms, 392 k-points, bands at 186 k-points): 12 s on 4 vCPUs (AMD EPYC).", "Together these used 5.8 vCPU-minutes."]}}